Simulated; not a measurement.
{"material": "amorphous La₂Ti₂O₇ on InGaAs₂", "family": "amorphous insulators on silicon, germanium and other cubic channels", "design": {"channel": "InGaAs2", "host": "Ti", "guest": "La", "share": 0.5, "nitrogen": 0}, "what": "one periodic stack of amorphous La₂Ti₂O₇ and InGaAs₂(001), with two interfaces", "formula": "Ga24In24La24Ti24As40O96", "method": "A stack is periodic, with two abrupt interfaces on InGaAs₂(001), and has no native oxide, interlayer, hydrogen or fixed charge. Both of the channel's faces end in Ga and In. The insulator has just enough extra anions to take the electrons of the faces' cut bonds. The channel is an unstrained, ordered cell of eight atoms, and not a random alloy. The insulator was melted and quenched between the faces by the learned potential PET-MAD, with every mass set to 25 u, under restraints that keep the channel whole, its back bonds free of anions, the anions apart and the film unpolarised. Then r²SCAN relaxed it for up to about eight steps at one k-point, with the channel's inner planes held, and lined up the two sides by the potentials at their atoms. The insulator's edges are medians over 6 cells of the glass alone, which PET-MAD quenched and r²SCAN relaxed. They are from PBE0 with 1/ε∞ of exact exchange, in one snapshot of PET-MAD's zero-point and 300 K vibrations. The channel's edges are HSE06's at r²SCAN's lattice, with the valence edge raised as spin–orbit coupling raises r²SCAN's. The code is our DFT code, but for the channel's lattice and spin–orbit shift and the glass's ε∞, which are VASP's.", "check_against_measurements": {"summary": "This method failed its check, against internal photoemission from one group on 12 channels and photoemission from seven groups on silicon. Between channels, a change in the insulator's conduction edge over the channel's valence edge was 0.68 eV off (root mean square), where 0.5 was allowed and predicting no change gives 0.70. A change of insulator was 0.69 eV off for electrons, against 0.64, and 0.87 for holes, against 0.92. Without silica, both were about twice as far off as predicting no change. Against internal photoemission, the conduction edges of insulators other than silica lay 0.5 eV too low on silicon, on average, and 0.5 eV too high on germanium. Barriers for holes were 0.7 eV too high on average, and Al₂O₃'s and HfO₂'s on silicon 0.9 to 2.3 eV too high. Nine of the alloy channels weren't compared, SiGe among them. The channel's gap, which the barrier for electrons subtracts, is unchecked, as are the density, the permittivity and the bonds.", "properties": {}}, "caveats": ["The potential feels no long-range field, and it sets where the ions near the interface end up, and so the interface's dipole. Melting eight pairs again in r²SCAN moved their mean barriers by up to 0.7 eV, and the standard errors leave that out.", "A stack has a gap if r²SCAN gives it over 0.3 eV at its one k-point. The others are averaged in, and the mean is unsound if they are the majority.", "By our own rule, a cell is partly crystallised if its cations' strongest Bragg peak is over half a perfect crystal's. Glassy ones have 0.15 to 0.4 of it, and some lie between.", "The hybrid's gaps of these glasses can miss those of real films by about 2 eV either way. Silica's is 9.9 eV against a measured 8.9 (Afanas'ev and Stesmans, 2000)."], "this_stack": {"electron_barrier_ev": 1.596, "hole_barrier_ev": 2.968, "r2scan_gap_at_one_k_point_ev": 1.156}, "mean_of_all_stacks": {"electron_barrier_ev": 2.13, "hole_barrier_ev": 2.436, "percent_with_a_gap": 100.0}, "partly_crystallised": false, "strongest_bragg_peak_of_the_cations": 0.271, "mean_atom_of_the_channel_faces": {"bonds_to_insulator_anions": 2.25, "bonds_to_insulator_cations": 0.0, "bonds_along_the_face": 0.0, "share_with_under_four_bonds": 0.0}, "largest_force_left_ev_angstrom": 0.723, "quench_ps": 14.1, "structure_from_learned_potential": {"lattice_angstrom": [[11.782, 0.0, 0.0], [0.0, 11.782, 0.0], [0.0, 0.0, 32.52]], "sites_fractional": [["Ga", 0.9831, 0.0016, 0.449], ["In", 0.219, 0.2005, 0.4646], ["Ga", 0.0038, 0.4814, 0.4456], ["In", 0.2416, 0.7688, 0.4549], ["Ga", 0.4667, 0.9756, 0.4553], ["In", 0.7772, 0.2642, 0.4513], ["Ga", 0.4915, 0.5275, 0.46], ["In", 0.7744, 0.7838, 0.4566], ["As", 0.1237, 0.3519, 0.4075], ["As", 0.3759, 0.1237, 0.4112], ["As", 0.1038, 0.8761, 0.4059], ["As", 0.3791, 0.6368, 0.4099], ["As", 0.6085, 0.3806, 0.4164], ["As", 0.8823, 0.1292, 0.4022], ["As", 0.6089, 0.8716, 0.4093], ["As", 0.8826, 0.6269, 0.4086], ["Ga", 0.002, 0.2502, 0.3595], ["In", 0.248, 0.9998, 0.3627], ["Ga", 0.9959, 0.746, 0.3613], ["In", 0.2499, 0.4973, 0.3646], ["Ga", 0.4967, 0.2497, 0.3657], ["In", 0.7412, 0.9953, 0.3622], ["Ga", 0.4995, 0.751, 0.3623], ["In", 0.7451, 0.4984, 0.3645], ["As", 0.1151, 0.125, 0.317], ["As", 0.385, 0.375, 0.317], ["As", 0.1151, 0.625, 0.317], ["As", 0.385, 0.875, 0.317], ["As", 0.6151, 0.125, 0.317], ["As", 0.885, 0.375, 0.317], ["As", 0.6151, 0.625, 0.317], ["As", 0.885, 0.875, 0.317], ["Ga", 0.0, 0.0, 0.2717], ["In", 0.25, 0.25, 0.2717], ["Ga", 0.0, 0.5, 0.2717], ["In", 0.25, 0.75, 0.2717], ["Ga", 0.5, 0.0, 0.2717], ["In", 0.75, 0.25, 0.2717], ["Ga", 0.5, 0.5, 0.2717], ["In", 0.75, 0.75, 0.2717], ["As", 0.1151, 0.375, 0.2264], ["As", 0.385, 0.125, 0.2264], ["As", 0.1151, 0.875, 0.2264], ["As", 0.385, 0.625, 0.2264], ["As", 0.6151, 0.375, 0.2264], ["As", 0.885, 0.125, 0.2264], ["As", 0.6151, 0.875, 0.2264], ["As", 0.885, 0.625, 0.2264], ["Ga", 0.0, 0.25, 0.1811], ["In", 0.25, 0.0, 0.1811], ["Ga", 0.0, 0.75, 0.1811], ["In", 0.25, 0.5, 0.1811], ["Ga", 0.5, 0.25, 0.1811], ["In", 0.75, 0.0, 0.1811], ["Ga", 0.5, 0.75, 0.1811], ["In", 0.75, 0.5, 0.1811], ["As", 0.1151, 0.125, 0.1359], ["As", 0.385, 0.375, 0.1359], ["As", 0.1151, 0.625, 0.1359], ["As", 0.385, 0.875, 0.1359], ["As", 0.6151, 0.125, 0.1359], ["As", 0.885, 0.375, 0.1359], ["As", 0.6151, 0.625, 0.1359], ["As", 0.885, 0.875, 0.1359], ["Ga", 0.0007, 0.0059, 0.0912], ["In", 0.244, 0.2514, 0.0878], ["Ga", 0.9996, 0.4977, 0.0906], ["In", 0.2457, 0.7553, 0.0924], ["Ga", 0.4974, 0.0008, 0.0912], ["In", 0.7441, 0.2582, 0.0878], ["Ga", 0.5072, 0.4977, 0.0909], ["In", 0.7494, 0.7488, 0.0907], ["As", 0.1109, 0.383, 0.0418], ["As", 0.3824, 0.1235, 0.0442], ["As", 0.1166, 0.8832, 0.0452], ["As", 0.3864, 0.6268, 0.0528], ["As", 0.6162, 0.3875, 0.0379], ["As", 0.8992, 0.1413, 0.0452], ["As", 0.6168, 0.878, 0.0473], ["As", 0.8816, 0.6193, 0.0442], ["Ga", 0.9811, 0.282, 0.9941], ["In", 0.2762, 0.9731, 0.9982], ["Ga", 0.0267, 0.7259, 0.009], ["In", 0.2695, 0.504, 0.0041], ["Ga", 0.4927, 0.2553, 0.9972], ["In", 0.7457, 0.0289, 0.0107], ["Ga", 0.4814, 0.7576, 0.0082], ["In", 0.7745, 0.491, 0.9893], ["Ti", 0.8737, 0.5958, 0.6858], ["O", 0.165, 0.9068, 0.8845], ["O", 0.9277, 0.8449, 0.8626], ["O", 0.2215, 0.0684, 0.8246], ["O", 0.1269, 0.0428, 0.7397], ["Ti", 0.593, 0.7235, 0.5401], ["O", 0.3226, 0.5836, 0.947], ["O", 0.4888, 0.2613, 0.7024], ["La", 0.0058, 0.8844, 0.7199], ["O", 0.139, 0.4994, 0.8053], ["La", 0.6618, 0.8594, 0.7552], ["O", 0.2966, 0.033, 0.9341], ["La", 0.2569, 0.2458, 0.9377], ["O", 0.079, 0.9012, 0.8023], ["O", 0.6191, 0.5808, 0.5737], ["O", 0.7058, 0.1756, 0.8802], ["O", 0.7037, 0.4314, 0.7973], ["O", 0.6057, 0.4307, 0.6484], ["O", 0.008, 0.5639, 0.5529], ["O", 0.7952, 0.1808, 0.5073], ["La", 0.5171, 0.9107, 0.6178], ["Ti", 0.2674, 0.4429, 0.7768], ["La", 0.2525, 0.2821, 0.5833], ["Ti", 0.6082, 0.6506, 0.919], ["O", 0.489, 0.9015, 0.7112], ["O", 0.7585, 0.5135, 0.718], ["O", 0.7881, 0.1678, 0.7966], ["O", 0.3642, 0.468, 0.4869], ["O", 0.4431, 0.2416, 0.5717], ["O", 0.5354, 0.5456, 0.8846], ["O", 0.2749, 0.8448, 0.7649], ["O", 0.9991, 0.6786, 0.7927], ["O", 0.9679, 0.9374, 0.6512], ["O", 0.2743, 0.4001, 0.721], ["O", 0.7651, 0.6764, 0.8074], ["Ti", 0.7559, 0.0658, 0.6902], ["O", 0.4727, 0.2107, 0.9408], ["O", 0.6333, 0.0678, 0.7309], ["La", 0.7768, 0.5084, 0.517], ["O", 0.5938, 0.0731, 0.5792], ["Ti", 0.4557, 0.1036, 0.543], ["O", 0.2508, 0.4892, 0.5626], ["O", 0.3692, 0.374, 0.6398], ["O", 0.7223, 0.6223, 0.6519], ["O", 0.4654, 0.074, 0.6572], ["O", 0.3337, 0.5823, 0.7736], ["La", 0.6652, 0.2894, 0.7478], ["O", 0.5463, 0.6707, 0.9669], ["O", 0.1607, 0.9308, 0.6095], ["O", 0.1822, 0.6579, 0.6138], ["O", 0.7084, 0.9439, 0.6601], ["Ti", 0.6799, 0.1149, 0.8292], ["O", 0.8589, 0.6811, 0.5046], ["O", 0.5858, 0.6795, 0.7294], ["O", 0.0747, 0.091, 0.4851], ["O", 0.9846, 0.0953, 0.8554], ["O", 0.8711, 0.7414, 0.6995], ["Ti", 0.0476, 0.9528, 0.8526], ["O", 0.1169, 0.5526, 0.4782], ["O", 0.9648, 0.7998, 0.5682], ["O", 0.3422, 0.9024, 0.4785], ["O", 0.3522, 0.3917, 0.897], ["La", 0.3854, 0.5888, 0.6039], ["O", 0.9873, 0.5191, 0.7107], ["O", 0.7901, 0.4248, 0.5822], ["O", 0.729, 0.2065, 0.6734], ["Ti", 0.0652, 0.5512, 0.6047], ["O", 0.9423, 0.6086, 0.6331], ["Ti", 0.479, 0.0577, 0.712], ["La", 0.201, 0.7175, 0.8127], ["La", 0.9716, 0.2156, 0.535], ["O", 0.1236, 0.1318, 0.5737], ["O", 0.3459, 0.3513, 0.8124], ["La", 0.5799, 0.574, 0.7991], ["O", 0.9083, 0.0741, 0.5821], ["O", 0.9937, 0.7843, 0.9568], ["O", 0.0512, 0.1706, 0.6531], ["La", 0.3764, 0.7368, 0.715], ["Ti", 0.3164, 0.0092, 0.8768], ["O", 0.483, 0.0161, 0.8791], ["Ti", 0.0016, 0.7101, 0.5282], ["Ti", 0.6964, 0.5082, 0.6132], ["O", 0.1334, 0.7809, 0.508], ["O", 0.1462, 0.3103, 0.8704], ["O", 0.361, 0.7801, 0.6407], ["O", 0.1536, 0.2718, 0.7839], ["Ti", 0.5231, 0.8703, 0.8483], ["O", 0.5432, 0.0529, 0.4978], ["O", 0.4017, 0.862, 0.9774], ["O", 0.8689, 0.9275, 0.4775], ["O", 0.7507, 0.6121, 0.9355], ["La", 0.9748, 0.148, 0.7768], ["La", 0.0683, 0.3346, 0.6931], ["O", 0.1743, 0.7935, 0.6892], ["O", 0.3868, 0.9883, 0.5702], ["Ti", 0.2055, 0.8031, 0.6362], ["La", 0.8904, 0.4883, 0.7792], ["La", 0.8313, 0.8093, 0.9247], ["O", 0.2966, 0.632, 0.8669], ["O", 0.0928, 0.4114, 0.624], ["La", 0.9052, 0.2446, 0.8963], ["O", 0.5982, 0.5948, 0.4946], ["O", 0.6466, 0.8253, 0.5022], ["La", 0.5664, 0.2309, 0.628], ["La", 0.5075, 0.2759, 0.8755], ["O", 0.5294, 0.7737, 0.8047], ["O", 0.5414, 0.4556, 0.734], ["O", 0.5685, 0.2044, 0.8108], ["O", 0.67, 0.8167, 0.5806], ["Ti", 0.234, 0.2395, 0.8291], ["O", 0.1469, 0.6408, 0.9908], ["O", 0.6385, 0.9588, 0.8219], ["O", 0.6143, 0.1372, 0.9943], ["O", 0.9409, 0.402, 0.8491], ["Ti", 0.2223, 0.4691, 0.5074], ["O", 0.6029, 0.7907, 0.8918], ["O", 0.7391, 0.9538, 0.9521], ["O", 0.1649, 0.3235, 0.5134], ["O", 0.362, 0.8718, 0.8499], ["O", 0.4451, 0.5674, 0.676], ["O", 0.8996, 0.3926, 0.4782], ["O", 0.0486, 0.2213, 0.9478], ["Ti", 0.0824, 0.4538, 0.8565], ["La", 0.2107, 0.9664, 0.5361], ["O", 0.9302, 0.3135, 0.7446], ["Ti", 0.0315, 0.0545, 0.6178], ["O", 0.8669, 0.3568, 0.9636], ["La", 0.5376, 0.0129, 0.9478], ["Ti", 0.4147, 0.3966, 0.6919], ["La", 0.7295, 0.0007, 0.5304], ["O", 0.4549, 0.7393, 0.5603], ["Ti", 0.2403, 0.9969, 0.7713], ["Ti", 0.8886, 0.7691, 0.8109], ["Ti", 0.3771, 0.5385, 0.899], ["La", 0.1741, 0.7156, 0.9268], ["O", 0.0787, 0.5731, 0.8892], ["O", 0.3506, 0.3463, 0.9893], ["O", 0.3643, 0.0702, 0.7501], ["O", 0.8535, 0.8757, 0.7744], ["O", 0.3138, 0.1369, 0.5165], ["O", 0.333, 0.175, 0.8724], ["La", 0.8366, 0.8105, 0.6243], ["O", 0.8804, 0.0511, 0.7215], ["Ti", 0.6113, 0.5558, 0.697]]}, "structure_after_r2scan": {"lattice_angstrom": [[11.782, 0.0, 0.0], [0.0, 11.782, 0.0], [0.0, 0.0, 32.52]], "sites_fractional": [["Ga", 0.9892, 0.0016, 0.4493], ["In", 0.2252, 0.2017, 0.4656], ["Ga", 0.0069, 0.4838, 0.4453], ["In", 0.2419, 0.7625, 0.4568], ["Ga", 0.4685, 0.9703, 0.455], ["In", 0.7836, 0.2598, 0.4492], ["Ga", 0.4853, 0.5209, 0.4597], ["In", 0.7933, 0.7752, 0.4584], ["As", 0.127, 0.3517, 0.4078], ["As", 0.3795, 0.1229, 0.4116], ["As", 0.1073, 0.8723, 0.4068], ["As", 0.3808, 0.6379, 0.4097], ["As", 0.6085, 0.3756, 0.4164], ["As", 0.8869, 0.1252, 0.4007], ["As", 0.6147, 0.8638, 0.4118], ["As", 0.8869, 0.6254, 0.4071], ["Ga", 0.0043, 0.252, 0.3597], ["In", 0.249, 0.9998, 0.3637], ["Ga", 0.9983, 0.7482, 0.3608], ["In", 0.2512, 0.4983, 0.3652], ["Ga", 0.4967, 0.2476, 0.3653], ["In", 0.7389, 0.9923, 0.3633], ["Ga", 0.5021, 0.753, 0.3628], ["In", 0.7433, 0.4969, 0.365], ["As", 0.1151, 0.125, 0.317], ["As", 0.385, 0.375, 0.317], ["As", 0.1151, 0.625, 0.317], ["As", 0.385, 0.875, 0.317], ["As", 0.6151, 0.125, 0.317], ["As", 0.885, 0.375, 0.317], ["As", 0.6151, 0.625, 0.317], ["As", 0.885, 0.875, 0.317], ["Ga", 0.0, 0.0, 0.2717], ["In", 0.25, 0.25, 0.2717], ["Ga", 0.0, 0.5, 0.2717], ["In", 0.25, 0.75, 0.2717], ["Ga", 0.5, 0.0, 0.2717], ["In", 0.75, 0.25, 0.2717], ["Ga", 0.5, 0.5, 0.2717], ["In", 0.75, 0.75, 0.2717], ["As", 0.1151, 0.375, 0.2264], ["As", 0.385, 0.125, 0.2264], ["As", 0.1151, 0.875, 0.2264], ["As", 0.385, 0.625, 0.2264], ["As", 0.6151, 0.375, 0.2264], ["As", 0.885, 0.125, 0.2264], ["As", 0.6151, 0.875, 0.2264], ["As", 0.885, 0.625, 0.2264], ["Ga", 0.0, 0.25, 0.1811], ["In", 0.25, 0.0, 0.1811], ["Ga", 0.0, 0.75, 0.1811], ["In", 0.25, 0.5, 0.1811], ["Ga", 0.5, 0.25, 0.1811], ["In", 0.75, 0.0, 0.1811], ["Ga", 0.5, 0.75, 0.1811], ["In", 0.75, 0.5, 0.1811], ["As", 0.1151, 0.125, 0.1359], ["As", 0.385, 0.375, 0.1359], ["As", 0.1151, 0.625, 0.1359], ["As", 0.385, 0.875, 0.1359], ["As", 0.6151, 0.125, 0.1359], ["As", 0.885, 0.375, 0.1359], ["As", 0.6151, 0.625, 0.1359], ["As", 0.885, 0.875, 0.1359], ["Ga", 0.9998, 0.0065, 0.0906], ["In", 0.2445, 0.2505, 0.0881], ["Ga", 0.998, 0.4992, 0.0911], ["In", 0.2451, 0.7558, 0.0914], ["Ga", 0.4965, 0.0013, 0.0903], ["In", 0.7439, 0.2584, 0.0875], ["Ga", 0.5055, 0.5012, 0.0904], ["In", 0.7485, 0.7498, 0.0911], ["As", 0.1112, 0.3837, 0.0439], ["As", 0.3829, 0.1267, 0.0429], ["As", 0.1154, 0.8849, 0.0436], ["As", 0.3866, 0.6298, 0.0509], ["As", 0.614, 0.3894, 0.0383], ["As", 0.8998, 0.1423, 0.0448], ["As", 0.6166, 0.8773, 0.0468], ["As", 0.8781, 0.6183, 0.0454], ["Ga", 0.9879, 0.2841, 0.9943], ["In", 0.2781, 0.9734, 0.9973], ["Ga", 0.0213, 0.7255, 0.0096], ["In", 0.2661, 0.5025, 0.0041], ["Ga", 0.4889, 0.2639, 0.9949], ["In", 0.7406, 0.0342, 0.011], ["Ga", 0.4818, 0.7611, 0.0055], ["In", 0.7749, 0.4882, 0.9905], ["Ti", 0.8838, 0.5856, 0.6881], ["O", 0.1394, 0.8542, 0.876], ["O", 0.8951, 0.8414, 0.8613], ["O", 0.2439, 0.0695, 0.8194], ["O", 0.1234, 0.057, 0.7377], ["Ti", 0.6144, 0.7204, 0.5459], ["O", 0.3133, 0.5794, 0.9471], ["O", 0.5068, 0.2559, 0.7009], ["La", 0.0081, 0.8881, 0.7231], ["O", 0.1452, 0.4938, 0.8045], ["La", 0.6569, 0.8775, 0.7481], ["O", 0.3062, 0.0337, 0.9233], ["La", 0.2622, 0.2447, 0.931], ["O", 0.041, 0.926, 0.8012], ["O", 0.6773, 0.5904, 0.5732], ["O", 0.7, 0.1818, 0.8832], ["O", 0.7037, 0.4152, 0.7987], ["O", 0.6516, 0.4332, 0.6459], ["O", 0.0519, 0.5287, 0.554], ["O", 0.8008, 0.179, 0.5056], ["La", 0.5209, 0.9113, 0.6204], ["Ti", 0.2771, 0.4583, 0.7745], ["La", 0.2687, 0.2797, 0.5834], ["Ti", 0.6077, 0.6396, 0.917], ["O", 0.484, 0.9139, 0.7048], ["O", 0.7688, 0.5399, 0.7248], ["O", 0.7883, 0.1497, 0.8027], ["O", 0.3488, 0.4616, 0.4807], ["O", 0.4571, 0.2401, 0.5694], ["O", 0.5321, 0.53, 0.8859], ["O", 0.2681, 0.8641, 0.7625], ["O", 0.007, 0.6821, 0.7982], ["O", 0.9432, 0.9591, 0.6549], ["O", 0.2919, 0.4065, 0.7197], ["O", 0.7763, 0.6442, 0.8127], ["Ti", 0.7895, 0.0521, 0.6838], ["O", 0.4774, 0.2253, 0.9375], ["O", 0.6388, 0.074, 0.7248], ["La", 0.7655, 0.4956, 0.5121], ["O", 0.6012, 0.0696, 0.5778], ["Ti", 0.4642, 0.098, 0.5435], ["O", 0.2811, 0.4771, 0.5612], ["O", 0.3995, 0.376, 0.6389], ["O", 0.7281, 0.6358, 0.6545], ["O", 0.4725, 0.0868, 0.651], ["O", 0.3391, 0.5984, 0.7714], ["La", 0.6822, 0.2733, 0.7497], ["O", 0.5378, 0.674, 0.9624], ["O", 0.1435, 0.9251, 0.6101], ["O", 0.178, 0.6421, 0.6206], ["O", 0.7137, 0.9221, 0.6668], ["Ti", 0.6731, 0.1058, 0.8338], ["O", 0.8824, 0.6575, 0.5046], ["O", 0.5874, 0.6898, 0.7254], ["O", 0.0812, 0.0901, 0.485], ["O", 0.982, 0.0853, 0.8642], ["O", 0.9233, 0.7301, 0.6885], ["Ti", 0.0229, 0.937, 0.8548], ["O", 0.1136, 0.5606, 0.4792], ["O", 0.9846, 0.742, 0.5762], ["O", 0.3427, 0.8997, 0.4783], ["O", 0.3418, 0.3967, 0.892], ["La", 0.3848, 0.5856, 0.6071], ["O", 0.9966, 0.5025, 0.7101], ["O", 0.7985, 0.3987, 0.5743], ["O", 0.7534, 0.186, 0.6632], ["Ti", 0.065, 0.534, 0.6093], ["O", 0.9104, 0.5499, 0.6293], ["Ti", 0.4879, 0.0783, 0.7058], ["La", 0.2098, 0.7404, 0.8149], ["La", 0.9742, 0.2203, 0.5354], ["O", 0.1271, 0.1339, 0.5746], ["O", 0.3602, 0.3633, 0.8069], ["La", 0.5945, 0.5711, 0.7907], ["O", 0.9138, 0.0658, 0.578], ["O", 0.9798, 0.7752, 0.9571], ["O", 0.0483, 0.1717, 0.6523], ["La", 0.3797, 0.7474, 0.7147], ["Ti", 0.3481, 0.0226, 0.8693], ["O", 0.5076, 0.017, 0.8745], ["Ti", 0.0235, 0.6771, 0.5295], ["Ti", 0.7519, 0.5019, 0.6119], ["O", 0.1437, 0.7732, 0.5123], ["O", 0.1608, 0.286, 0.8632], ["O", 0.3542, 0.7803, 0.6394], ["O", 0.1654, 0.2662, 0.7782], ["Ti", 0.5346, 0.8592, 0.8447], ["O", 0.5472, 0.0447, 0.4973], ["O", 0.4083, 0.8738, 0.9767], ["O", 0.8782, 0.9238, 0.4781], ["O", 0.7468, 0.6012, 0.9365], ["La", 0.9793, 0.145, 0.7857], ["La", 0.0756, 0.315, 0.6987], ["O", 0.1746, 0.7984, 0.689], ["O", 0.3891, 0.9856, 0.5708], ["Ti", 0.1988, 0.7968, 0.6362], ["La", 0.8944, 0.4806, 0.7826], ["La", 0.8161, 0.8082, 0.9261], ["O", 0.2911, 0.6364, 0.8673], ["O", 0.1157, 0.4026, 0.6274], ["La", 0.8994, 0.2394, 0.8993], ["O", 0.5885, 0.5765, 0.497], ["O", 0.6676, 0.8078, 0.5034], ["La", 0.587, 0.2388, 0.6248], ["La", 0.5233, 0.3027, 0.8719], ["O", 0.5322, 0.7699, 0.8004], ["O", 0.5591, 0.4526, 0.7291], ["O", 0.5709, 0.1979, 0.8115], ["O", 0.6792, 0.83, 0.5819], ["Ti", 0.2578, 0.2393, 0.8212], ["O", 0.1385, 0.6359, 0.9926], ["O", 0.6486, 0.9482, 0.8196], ["O", 0.6143, 0.1474, 0.9936], ["O", 0.9522, 0.3747, 0.8456], ["Ti", 0.2187, 0.4684, 0.5092], ["O", 0.6135, 0.7747, 0.8874], ["O", 0.734, 0.9612, 0.9517], ["O", 0.166, 0.3227, 0.5139], ["O", 0.3735, 0.8763, 0.8465], ["O", 0.4645, 0.5697, 0.6736], ["O", 0.9019, 0.3895, 0.4746], ["O", 0.0556, 0.2259, 0.9479], ["Ti", 0.0951, 0.4281, 0.854], ["La", 0.2129, 0.9692, 0.5365], ["O", 0.9194, 0.3022, 0.7477], ["Ti", 0.03, 0.0558, 0.617], ["O", 0.8672, 0.3538, 0.9658], ["La", 0.5395, 0.029, 0.9455], ["Ti", 0.4341, 0.3962, 0.6932], ["La", 0.735, 0.9988, 0.5294], ["O", 0.4755, 0.7272, 0.5664], ["Ti", 0.2497, 0.0185, 0.7642], ["Ti", 0.8801, 0.7565, 0.81], ["Ti", 0.3712, 0.5408, 0.8987], ["La", 0.1495, 0.6905, 0.9247], ["O", 0.0871, 0.5204, 0.896], ["O", 0.3451, 0.3455, 0.9864], ["O", 0.3673, 0.0939, 0.7419], ["O", 0.8425, 0.8324, 0.7644], ["O", 0.3194, 0.1361, 0.517], ["O", 0.3629, 0.1847, 0.8644], ["La", 0.8413, 0.8025, 0.6253], ["O", 0.8761, 0.0468, 0.7295], ["Ti", 0.6232, 0.5706, 0.6915]]}, "definitions": "The barrier for holes is the channel's valence edge less the insulator's, and that for electrons is the insulator's conduction edge less the channel's. By our own rule, the glass's valence edge passes over one filled level for every 20 anions, which in oxides usually puts it 0.2 to 0.7 eV under the highest, and with nitrogen can put it further. Its conduction edge passes over up to as many empty levels that are spread over fewer than ten atoms.", "run_times": ["r²SCAN and HSE06 on the channel's crystal in our DFT code (8 atoms): 279 s on 16 vCPUs (AMD EPYC).", "melt, quench and vibrations of the glass with PET-MAD, 6 runs (99 atoms): 1,944 to 2,293 s each on 4 vCPUs (AMD EPYC).", "r²SCAN relaxation of the glass in our DFT code, 6 runs (99 atoms): 175 to 718 s each on 16 vCPUs (AMD EPYC, Intel Xeon).", "levels of the glass in our DFT code, once with HSE06 and twice with dielectric-dependent PBE0, 6 runs (99 atoms): 275 to 429 s each on 16 vCPUs (AMD EPYC, Intel Xeon).", "melt and quench of the insulator on the channel with PET-MAD, 10 runs (232 atoms): 532 to 1,101 s each on 16 vCPUs (AMD EPYC, Intel Xeon).", "r²SCAN relaxation of the stack in our DFT code, 10 runs (232 atoms): 402 to 1,232 s each on 16 vCPUs (AMD EPYC, Intel Xeon)."]}